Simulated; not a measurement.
{"formula": "Y2ZnCrO6", "space_group": "P-1", "property": "band gap and magnetic moments under pressure", "method": {"name": "r²SCAN+U (U = 1 eV on Cr), from cells of slightly less and more volume with the shape and atoms relaxed, at 0 K", "program": "dft", "known_error": "In our tests of r²SCAN on nine mostly stiff crystals without moments, the gap's dE/d ln V was on average 1.0 eV from the measured one and its dE/dP 7 meV per GPa, though a soft crystal's error per GPa can be many times that, and those tests say nothing of a magnet's slopes."}, "notes": ["The remaining notes are on the crystal's structure and ground state.", "r²SCAN+U can choose the wrong magnetic order, or give one to a crystal that really has none.", "With a U, an order of the d orbitals can distort a crystal far more than it really does."], "caution": "Some of these results are doubtful; see the notes after them.", "values": {"gap_slope_with_pressure_meV_per_GPa": 1.3, "gap_slope_with_log_volume_eV": -0.2, "least_direct_gap_slope_with_log_volume_eV": -0.16, "log_moment_slope_with_log_volume": 0.35, "hydrostatic_bulk_modulus_GPa": 160}, "structure": {"cell": {"a": 5.354, "b": 5.363, "c": 5.389, "alpha": 90.97, "beta": 119.02, "gamma": 118.95}, "sites": [["Y", "2i", 0.498, 0.2461, 0.7239], ["Zn", "1a", 0, 0, 0], ["Cr", "1g", 0, 0.5, 0.5], ["O", "2i", 0.1272, 0.8141, 0.3229], ["O", "2i", 0.137, 0.3285, 0.3266], ["O", "2i", 0.4632, 0.7378, 0.8458]], "relaxed_in": "r²SCAN+U (U = 1 eV on Cr)", "starting_structure": "a guess, made by putting other elements into a known structure and scaling its cell"}, "ground_state": {"method": "r²SCAN+U", "program": "dft", "energy_above_hull_meV_per_atom": 85, "band_gap_eV": 0.7, "magnetic_order": "ferromagnetic", "kind_of_order_is_decided_in_this_method": false}, "notes_on_the_results": {"notes": ["With 2% less and more volume (steps of 0.02 in ln V), and the shape and atoms relaxed, in the same magnetic order, the pressure changes by +3.39 and −3.01 GPa, which is a bulk modulus of 160 GPa. Each 1% of volume changes a by 0.50%, b by 0.35% and c by 0.12%, and the angles too.", "The r²SCAN+U gap changes by +5 meV when squeezed and by −3 meV when stretched, so dE/d ln V is −0.20 eV and dE/dP is 1.3 meV per GPa.", "The least direct gap changes by +4 meV when squeezed and by −2 meV when stretched, so its dE/d ln V is −0.16 eV and its dE/dP is 1.0 meV per GPa.", "The integral of the spin density's size, which is 0.24 μB per atom, changes by −0.66% when squeezed and by +0.72% when stretched, so d ln m/d ln V is 0.35. The net moment doesn't change.", "A slope of under 1 eV in the volume is within the method's error, so even its sign is unsure.", "The remaining notes are on the crystal's structure and ground state.", "The crystal's relaxation began in space group R-3 with 10 atoms in the primitive cell, and didn't keep that symmetry.", "In our tests on oxides of tetravalent or pentavalent Cr, so narrow a gap in r²SCAN with a U was typically a quarter of HSE06's. So it may be several times too narrow, though the only one that we could set against measurement was too wide."]}, "run_times": {"this_property": ["r²SCAN+U relaxation in a fixed cell, 11 runs (20 atoms, 196 k-points, spin-polarised): from 39 s (1 step) to 1.7 min (5 steps) on 16 vCPUs (AMD EPYC), summing to 15 min.", "r²SCAN+U single point, 3 runs (10 atoms, 7×7×7 k-mesh, spin-polarised): 14 to 24 s each on 16 vCPUs (AMD EPYC), summing to 52 s.", "r²SCAN+U single point with band energies, 3 runs (10 atoms, 7×7×7 k-mesh, bands at 158 k-points, spin-polarised): 19 to 21 s each on 16 vCPUs (AMD EPYC), summing to 59 s.", "Together these used 4.4 vCPU-hours."]}}